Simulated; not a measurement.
{"what": "The least recoil energy that knocks OH off a surface, as in sputtering and in the ion step of plasma atomic layer etching", "surface": "amorphous HfO₂ with 6.7 OH per nm²", "kick": "It's given to the group OH, led by its O, along the outward normal. All its atoms get the same velocity, whereas a real collision usually hits one. Of a recoil of the O alone, only 94% would be the motion of the group as a whole, so its threshold could be quite different.", "series": "Other records change the material, its ending, the modifier, its coverage, the kicked atoms or the angle.", "method": "Born–Oppenheimer molecular dynamics in plane-wave PAW DFT, with r²SCAN in VASP, a cutoff of 400 eV and no dipole correction. It has Γ alone, Gaussian smearing of 0.08 eV, whose free energy it follows, and the PAW files H, Hf_pv and O.", "search": "The kicked atoms are given one common velocity, and the rest start still, at 0 K. Velocity Verlet moves them on VASP's forces, with no thermostat and a time step that keeps each move under about 0.1 Å. As bonds stretch, the electrons are solved again from spin-polarised starts, and a lower state is taken. A trial near the threshold then goes back to about where that state became the lower. The energy that it still gains is added to the outward motion of the kicked atoms and their ligands. A trial ends once the leading atom has turned back, or has come clear, with whatever it carries, by 2.5 Å more than the covalent radii's sum and at least 4 Å, or by 0.8 Å less once it's over the whole slab and pulled by under 0.2 eV/Å. One that does neither in 1.6 ps or 700 steps, or that nears the slab's next image, counts as not leaving. One that is clear counts as leaving if it has energy to spare. That is its kinetic energy along the normal, less the binding that remains and the numerical drift of the total energy, of which a hot molecule, or one with atoms that weren't kicked, is charged only its rise's share. The binding comes from the slab and the fragment calculated apart, each neutral and as it stands. Kicks are tried until one that takes it off and one that doesn't lie within 6%. That assumes that a stronger kick never does less, which can fail where the atom runs into others or can take them with it. Where that seemed likely, a weaker kick was tried too.", "limits": "This is one site and one direction, and counts only the first flight. What leaves is taken to be neutral, and the electrons stay in their lowest state that was found. Their total spin is free to change, which a real flight may be too quick for, and would then cost more. There are no vibrations, which would spread the threshold, and no spin–orbit coupling, which would lower it for a heavy open-shell atom. It isn't the ion energy at which sputtering begins, since an ion passes on only part of its energy, and that has to be turned outwards.", "check_against_measurements": "Three thresholds in r²SCAN were checked against electron-beam damage. A threshold's largest part is the energy to free an atom, which was checked by 24 elements' cohesive energies, without zero-point or spin–orbit terms. In r²SCAN those are a mean of 0.36 eV (6%) off, and the differences between elements 0.51 eV (25%), of which 94% have the right sign. The three thresholds meet the marks that were set beforehand, and those differences miss theirs, of 20%. Neither check has a surface of this sort, so it's unchecked.", "slab": "Hf₂₈H₁₄O₆₃, over 119 Å². The slab was cut from a glass that the learned potential PET-MAD-S 1.6 quenched from the melt, and that r²SCAN+rVV10 relaxed to zero stress. Its lower part is held, and carries three split water molecules. That potential placed the water, and annealed the slab, and r²SCAN+rVV10 then chose among several forms. This is one patch of 1.2 nm² of one glass, whose sites differ from each other and from other patches'. Its lattice is r²SCAN+rVV10's, from our DFT code. Its free atoms were relaxed in r²SCAN in VASP, to a largest force of 0.03 eV/Å.", "threshold_in_r²SCAN": {"eV": 7.86, "between_eV": [7.722, 8.147], "found": "where the spare energy vanishes, by interpolation", "the_O_leaves_just_above_it_as": "OH", "ratio_to_the_frozen_removal_energy": 1.22}, "the_kicked_atoms": {"about": "In r²SCAN, before the kick. Bonds are judged by distance, up to 1.25 times the covalent radii's sum, but none is counted between a compound's cations, and only one for an H on a non-metal. Bader's charges scatter by about 0.1 e between like atoms.", "kicked_mass_Da": 17.0, "depth_of_the_O_under_the_highest_atom_Å": 1.41, "bonds_to_the_rest_Å": {"O–Hf": [2.12, 2.21]}, "bonds_within_the_group_Å": {"O–H": [0.96]}, "Bader_charges_e": {"the_kicked_O": -1.33, "the_whole_group": -0.69, "mean_of_the_atoms_that_hold_it": {"Hf": 2.65}}, "the_slab's_gap_on_these_k_points_eV": 4.29}, "frozen_removal_energy": {"about": "The energy to take the kicked atoms far away with every atom frozen, theirs and the slab's, as single points on the r²SCAN structure. The slab and the free atoms are each neutral, and each the lowest that a few starting spins led to. The other methods start from r²SCAN's electronic states, and only rVV10 has long-range dispersion. Nothing relaxes, so it's more than a desorption energy.", "eV": {"r²SCAN": 6.42, "r²SCAN+rVV10": 6.51, "PBEsol": 6.65, "RPBE": 5.86, "HSE06": 6.29}, "the_methods": "agree that it costs energy", "spread_eV": 0.79, "spread_%_of_r²SCAN's": 12.4, "moments_in_r²SCAN_μB": {"free OH": 1, "the slab that is left": 1.0}}, "trials_in_r²SCAN": [{"kick_eV": 7.722, "outcome": "OH comes clear, but would fall back", "after_fs": 104, "steps_calculated": 79, "highest_rise_of_the_group's_centre_Å": 4.8, "kinetic_energy_along_the_normal_eV": 0.74, "binding_that_remains_eV": 0.87, "spare_eV": -0.24, "gained_by_changes_of_spin_state_eV": 0.03, "drift_of_the_total_energy_%_of_the_kick": 1.4}, {"kick_eV": 8.147, "outcome": "OH leaves", "after_fs": 87, "steps_calculated": 63, "highest_rise_of_the_group's_centre_Å": 4.62, "kinetic_energy_along_the_normal_eV": 1.28, "binding_that_remains_eV": 0.69, "spare_eV": 0.49, "gained_by_changes_of_spin_state_eV": 0.02, "drift_of_the_total_energy_%_of_the_kick": 1.3}, {"kick_eV": 9.287, "outcome": "OH leaves", "after_fs": 54, "steps_calculated": 44, "highest_rise_of_the_group's_centre_Å": 3.75, "kinetic_energy_along_the_normal_eV": 2.46, "binding_that_remains_eV": 0.63, "spare_eV": 1.7, "gained_by_changes_of_spin_state_eV": 0.02, "drift_of_the_total_energy_%_of_the_kick": 1.4}], "the_slowest_flight_that_left": {"about": "In r²SCAN, after the kick of 8.147 eV. The rise, the kinetic energy and the pull are along the normal, for the centre of mass of the kicked atoms with any ligands that hung on them, less any that have broken away. Their moment is that within the PAW spheres, which hold only part of it.", "columns": ["fs", "rise_Å", "kinetic_energy_eV", "the_cell's_potential_energy_eV", "pull_back_eV_per_Å", "moment_μB"], "rows": [[5.73, 0.54, 7.02, 1.15, 3.37, 0.0], [12.15, 1.07, 5.15, 2.92, 3.26, 0.0], [18.32, 1.51, 3.91, 3.93, 2.36, 0.0], [26.68, 2.02, 2.86, 4.72, 1.82, 0.0], [37.16, 2.57, 2.01, 5.42, 1.23, 0.0], [47.66, 3.04, 1.67, 5.89, 0.47, 0.39], [59.66, 3.55, 1.51, 6.17, 0.23, 0.44], [71.66, 4.04, 1.41, 6.14, 0.22, 0.44], [83.66, 4.51, 1.3, 6.23, 0.24, 0.45]], "hardest_pull_eV_per_Å": 3.66, "at_a_rise_of_Å": 0.71, "as_OH_comes_clear": {"angle_from_the_normal_deg": 11, "kinetic_energy_of_its_sideways_motion_eV": 0.04, "kinetic_energy_of_its_rotation_and_vibration_eV": 0.06, "kinetic_energy_of_the_slab_eV": 0.63, "largest_move_of_an_atom_of_the_slab_Å": 0.89}}, "tests_of_the_method": {"The frozen removal energy in r²SCAN on a shifted 2×2 mesh": {"eV": 6.42, "difference_eV": 0.0, "difference_%": 0.1}}, "structure": {"about": "In Å, with atoms counted from 0.", "cell": [[11.045, 0.0, 0.0], [-0.301, 10.819, 0.0], [0.0, 0.0, 27.0]], "symbols": ["O", "O", "O", "Hf", "Hf", "O", "O", "O", "Hf", "O", "Hf", "Hf", "O", "O", "O", "O", "O", "Hf", "O", "Hf", "Hf", "O", "O", "Hf", "O", "O", "O", "O", "O", "Hf", "O", "O", "Hf", "O", "Hf", "Hf", "O", "Hf", "O", "O", "O", "O", "O", "O", "O", "O", "Hf", "Hf", "Hf", "O", "O", "Hf", "O", "O", "Hf", "O", "O", "O", "O", "Hf", "O", "Hf", "O", "Hf", "O", "O", "O", "O", "Hf", "O", "Hf", "O", "Hf", "Hf", "O", "O", "O", "O", "Hf", "O", "O", "O", "O", "Hf", "O", "H", "H", "O", "H", "H", "O", "H", "H", "O", "H", "H", "O", "H", "H", "O", "H", "H", "O", "H", "H"], "positions": [[4.261, 1.958, 4.916], [9.528, 8.735, 4.066], [10.165, 4.413, 4.75], [1.026, 4.792, 4.981], [-0.088, 9.996, 4.558], [4.146, 7.474, 2.655], [6.901, 8.256, 4.61], [1.971, 3.436, 3.627], [3.057, 7.979, 4.209], [5.046, 4.194, 6.951], [2.333, 1.742, 4.914], [5.618, 2.347, 6.356], [9.872, 0.572, 5.287], [7.57, 2.533, 5.751], [1.544, 9.102, 3.87], [0.983, 5.385, 6.872], [2.018, 6.307, 4.3], [8.725, 8.243, 5.782], [9.403, 6.454, 6.39], [8.717, 4.309, 6.109], [5.617, 9.168, 6.042], [10.53, 9.066, 6.431], [4.179, 6.117, 8.322], [4.028, 4.005, 8.752], [4.279, 2.08, 8.061], [5.564, 0.263, 6.567], [1.72, 0.124, 5.932], [3.958, 7.954, 6.117], [6.887, 7.56, 6.973], [8.797, 1.012, 6.78], [7.66, 9.826, 6.836], [9.74, 2.813, 7.216], [-0.152, 6.857, 7.828], [7.726, 4.499, 7.956], [0.732, 10.249, 7.7], [0.517, 3.438, 7.92], [1.548, 3.061, 6.13], [6.206, 5.764, 7.69], [1.466, 8.172, 7.661], [9.408, 8.091, 8.781], [9.954, 0.171, 8.254], [10.307, 5.039, 8.591], [6.846, 1.814, 8.203], [5.77, 4.236, 9.596], [5.192, 9.052, 8.168], [2.795, 10.173, 8.544], [5.153, 0.299, 8.627], [3.387, 7.977, 8.179], [7.381, 8.693, 8.742], [0.966, 1.477, 8.329], [3.898, 2.865, 11.307], [7.477, 3.124, 9.606], [-0.066, 3.154, 10.221], [0.39, 6.869, 9.908], [4.187, 4.673, 12.787], [6.747, 6.88, 9.457], [0.449, 9.91, 9.72], [4.417, 0.178, 10.513], [6.678, 10.451, 9.485], [10.787, 1.066, 9.98], [8.286, 4.692, 10.79], [10.226, 5.152, 10.57], [8.856, 1.723, 10.241], [2.246, 10.091, 10.745], [2.098, 3.849, 9.15], [6.565, 1.866, 11.082], [7.947, 8.76, 10.816], [3.008, 8.112, 10.232], [10.157, 8.594, 10.735], [5.874, 5.315, 11.825], [7.424, 6.687, 11.365], [5.036, 2.801, 13.597], [7.913, 0.132, 11.122], [4.931, 1.331, 12.071], [1.57, 1.229, 11.053], [9.622, 10.518, 11.365], [6.248, 10.711, 12.688], [0.747, 5.051, 11.799], [1.865, 3.332, 11.153], [9.459, 6.837, 11.59], [3.193, 5.2, 11.007], [3.119, 10.683, 12.685], [0.988, 8.615, 11.84], [1.926, 6.802, 11.365], [6.962, 5.309, 5.578], [6.879, 6.044, 4.958], [6.892, 8.544, 3.691], [1.034, 0.885, 3.479], [0.503, 1.544, 3.021], [2.618, 3.776, 3.006], [4.565, 9.685, 4.312], [4.377, 10.627, 4.22], [3.936, 6.808, 2.0], [2.951, 6.45, 13.151], [3.157, 6.906, 13.975], [2.525, 10.725, 13.445], [2.353, 3.603, 13.231], [1.68, 4.172, 13.633], [5.418, 2.799, 14.479], [6.665, 7.632, 12.945], [6.067, 7.137, 13.53], [5.792, 4.867, 10.906], [4.914, 5.529, 14.464], [5.641, 5.211, 15.007], [6.16, 9.786, 12.997]], "held_atoms": [0, 1, 2, 3, 4, 5, 6, 7, 8, 9, 10, 11, 12, 13, 14, 15, 16, 17, 18, 19, 20, 21, 24, 25, 26, 27, 28, 29, 30, 31, 32, 33, 34, 35, 36, 37, 38, 42, 44, 47, 84, 85, 86, 87, 88, 89, 90, 91, 92], "kicked_atoms": [71, 98], "direction_of_the_kick": [0, 0, 1], "moves_of_over_0.2_Å_by_the_end_of_the_trial_at_8.147_eV": {"O 50": [0.15, 0.04, 0.52], "O 71": [-0.51, 0.13, 4.71], "H 94": [-0.24, 0.09, 0.08], "H 97": [-0.08, -0.07, 0.21], "H 98": [-0.33, -0.43, 3.27], "H 100": [0.22, 0.02, 0.21], "O 102": [0.05, -0.4, 0.07], "H 103": [-0.52, -0.67, 0.28]}}, "run_times": ["r²SCAN relaxation in VASP (105 atoms): 706 s on 32 vCPUs (Intel Xeon).", "single point in VASP (r²SCAN), 7 runs (103 to 105 atoms): 151 to 1,200 s each on 32 vCPUs (AMD EPYC, Intel Xeon).", "single points of a free atom or molecule in VASP, in several spin states (r²SCAN), 4 runs (2 atoms): 46 to 106 s each on 16 vCPUs (AMD EPYC, Intel Xeon).", "a leg of a r²SCAN trajectory in VASP, 6 runs (105 atoms): 1,549 to 4,679 s each on 32 vCPUs (AMD EPYC, Intel Xeon).", "single points in VASP (r²SCAN, r²SCAN+rVV10, PBEsol, RPBE), 2 runs (103 to 105 atoms): 197 to 257 s each on 32 vCPUs (AMD EPYC).", "single points of a free atom or molecule in VASP, in several spin states (r²SCAN, r²SCAN+rVV10, PBEsol, RPBE) (2 atoms): 86 s on 16 vCPUs (AMD EPYC).", "r²SCAN single point in VASP, with Bader's charges by critic2 (105 atoms): 172 s on 32 vCPUs (AMD EPYC).", "single points in VASP (r²SCAN, HSE06), 2 runs (103 to 105 atoms): 701 to 1,143 s each on 32 vCPUs (AMD EPYC).", "single points of a free atom or molecule in VASP, in several spin states (r²SCAN, HSE06) (2 atoms): 91 s on 16 vCPUs (AMD EPYC)."]}